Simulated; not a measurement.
{"material": "amorphous SiO₂/largely crystalline HfO₂ with an oxide layer of 75% Na and 25% Sn", "family": "dipole layers between amorphous silica and largely crystalline hafnia", "design": {"dopant": "Sn", "codopant": "Na", "share": 75}, "added_cations_1e14_per_cm2": {"Na": 5.44, "Sn": 1.81}, "method": "Learned potentials made this structure. NEP89 quenched the two films, and PET-MAD relaxed them, and then, with every mass set to 25 u, melted the middle of the stack at 5000 K, held it at 3200 K for 4.5 ps, cooled it to 1400 K in 9 ps and then to 100 K, and relaxed it. r²SCAN at 500 eV (PAW, Γ point, dipole correction) then relaxed it for up to 12 steps, towards 0.12 eV/Å. Atoms tagged 0 stayed where the potentials put them, and those tagged 2 moved as one body. The undoped stacks' and crystalline oxides' values were calculated beforehand in the DFT code, with the same PAW files. A threshold shift is the vacuum step of a blank, which is the same stack with a layer of HfO₂, less this stack's.", "check_against_measurements": "This method missed its check: for six elements, differences between mean shifts were 0.32 V off, where 0.25 was allowed and predicting no change gives 0.44. That supports a large change's direction, and not its size. The other quantities are unchecked. No measured shift was compared for Na. No measured shift was compared for Sn.", "limits": "There is no silicon channel, gate metal or fixed charge, and the layer was put at the interface by hand. The potentials have no explicit long-range electrostatics. PET-MAD's energies favour large dipoles more than r²SCAN's do, so it probably exaggerates differences between layers. The slab's free faces can set its gap. The melt's height is fixed by an assumed volume for each oxide, which the added thickness mostly repeats.", "note": "This is one small glass. Its step scatters from glass to glass by 0.6 to 1.2 V, depending on the layer, so only the mean of many is a prediction. A state's shares are as the DFT code divides it among the atoms, and another division would give other shares.", "zero_of_the_shifts": "The blank only adds HfO₂ to HfO₂, which should shift nothing, yet its vacuum step lies 0.26 ± 0.05 V from that of the stack with no layer, for an unknown cause. So the zero of these shifts is unsure by about that much, and those from the blank were mostly more negative than the measured ones.", "threshold_shift_of_all_cells_V": {"mean": -1.238, "standard_error": 0.077, "cells": 121, "mean_from_the_stack_with_no_layer": -0.966}, "r2SCAN": {"vacuum_step_hafnia_less_silica_eV": -1.965, "slab_gap_eV": 3.861, "highest_filled_state_shares": {"O": 0.95, "Si": 0.04, "Hf": 0.0, "Na": 0.0, "Sn": 0.0}, "lowest_empty_state_shares": {"O": 0.39, "Si": 0.0, "Hf": 0.6, "Na": 0.01, "Sn": 0.0}, "threshold_shift_V": 0.321, "largest_force_left_eV_per_angstrom": 0.058, "dopants": {"Na": {"effective_coordination_number": 4.81, "oxygen_bond_angstrom": 2.431, "share_of_its_oxygens_on_Si": 0.68, "share_of_its_oxygens_on_Hf": 0.55}, "Sn": {"effective_coordination_number": 5.38, "oxygen_bond_angstrom": 2.044, "share_of_its_oxygens_on_Si": 0.91, "share_of_its_oxygens_on_Hf": 0.09}}, "Si_O_Si_bridges": 39, "oxygens_on_one_Si": 18, "O_O_bonds": 0}, "structure_from_the_learned_potentials": {"cell_angstrom": [10.5, 10.5, 28.0], "elements": "O Si Si O O Si Si O O Si O O Si O O O O O Si O O O O O O O O O Si O O Si O O O Si Si O O O Si O O O Si O O Si O O Si Si Si O Si O O O O Si O O Si Si Si O Si Si O O O O O O Hf O Hf Hf O O O O Hf Hf O Hf O O O O O O Hf Hf O O Hf Hf O O Hf O O Hf Hf O O O O Hf Hf O O Hf O O Hf O O O O O Hf O O Hf O Hf O Hf O O O O Hf O O O Hf O O O O Hf Na Na Sn Na O O O Na Sn O O Na O Na O", "tags": "011101000001011010001111010101010000000011110111101000111001010111011001112211222121221112221211221122122221111211211122121212111222221211221121111111111111111", "positions_angstrom": [[0.079, 10.281, 7.49], [6.985, 2.543, 14.549], [7.732, 5.306, 10.102], [0.959, 3.409, 9.58], [1.404, 2.57, 7.286], [6.741, 3.564, 8.864], [5.028, 10.358, 6.854], [2.867, 2.865, 5.176], [10.083, 4.404, 7.51], [9.795, 4.608, 5.898], [2.537, 8.238, 8.259], [7.851, 2.236, 11.563], [1.362, 2.436, 5.665], [8.609, 6.653, 9.992], [6.5, 10.475, 10.787], [9.0, 10.304, 5.331], [4.144, 9.214, 10.505], [5.268, 10.115, 8.434], [1.043, 3.939, 8.086], [8.203, 4.44, 5.547], [8.613, 9.123, 8.819], [7.65, 4.953, 11.733], [9.997, 3.896, 11.87], [2.032, 9.745, 11.99], [4.459, 1.349, 6.551], [0.657, 9.022, 9.867], [0.972, 0.906, 5.274], [6.57, 8.142, 9.994], [0.024, 10.211, 5.853], [2.202, 6.166, 14.637], [4.045, 9.175, 6.322], [3.597, 10.041, 11.818], [6.815, 3.069, 7.33], [0.403, 8.743, 5.331], [2.076, 5.134, 7.691], [9.358, 0.05, 8.542], [3.682, 5.298, 7.913], [0.218, 3.483, 5.138], [10.279, 6.094, 5.449], [7.656, 1.917, 5.212], [2.598, 5.757, 10.717], [10.092, 5.603, 14.112], [5.867, 2.025, 13.486], [1.064, 1.81, 11.691], [0.621, 7.326, 6.072], [3.685, 5.365, 9.557], [3.991, 1.108, 11.549], [5.621, 9.467, 9.898], [9.018, 8.78, 11.452], [2.228, 7.192, 5.861], [9.376, 6.456, 15.358], [4.264, 2.882, 6.022], [7.805, 0.562, 6.076], [8.265, 0.832, 7.621], [8.43, 3.565, 12.201], [5.729, 2.651, 9.714], [8.269, 3.87, 9.473], [6.435, 10.212, 6.072], [4.238, 3.925, 7.28], [0.969, 5.255, 14.955], [4.31, 6.599, 7.16], [1.32, 6.507, 9.987], [3.308, 7.849, 6.87], [0.876, 3.31, 11.203], [1.13, 7.822, 8.966], [9.804, 0.787, 9.898], [7.058, 3.302, 5.76], [8.214, 8.28, 10.128], [3.198, 6.709, 11.854], [5.545, 3.432, 5.143], [0.199, 7.421, 7.656], [10.34, 10.422, 13.509], [10.006, 7.381, 19.02], [4.434, 3.777, 19.227], [4.179, 3.859, 21.336], [0.297, 3.862, 22.811], [5.474, 8.877, 18.522], [0.463, 9.551, 15.14], [5.594, 5.614, 20.853], [3.064, 5.609, 21.048], [2.739, 0.358, 22.859], [7.127, 9.701, 17.967], [6.842, 2.108, 22.437], [0.413, 5.641, 18.667], [8.316, 5.609, 21.049], [6.843, 9.107, 22.437], [1.983, 1.09, 15.971], [9.474, 0.452, 19.196], [2.162, 8.745, 14.688], [7.988, 7.357, 22.86], [5.548, 3.862, 22.809], [5.592, 2.112, 20.851], [5.853, 5.646, 15.778], [1.594, 9.106, 22.438], [1.707, 3.39, 17.979], [9.804, 3.984, 19.158], [1.593, 5.608, 22.439], [4.18, 7.359, 21.338], [7.124, 2.182, 18.147], [6.365, 5.183, 9.186], [1.593, 2.108, 22.437], [0.297, 0.362, 22.81], [4.198, 1.795, 17.084], [9.43, 3.859, 21.337], [9.429, 7.36, 21.337], [0.297, 7.363, 22.813], [0.342, 2.112, 20.853], [7.903, 6.042, 15.772], [9.69, 2.146, 17.071], [3.387, 7.609, 13.582], [4.176, 5.628, 18.523], [3.066, 9.108, 21.049], [9.787, 9.912, 16.857], [5.335, 2.047, 18.741], [7.989, 0.357, 22.859], [2.252, 6.044, 18.275], [8.24, 0.718, 17.218], [4.929, 6.828, 14.569], [2.738, 7.356, 22.861], [3.065, 2.11, 21.048], [5.71, 6.582, 17.542], [8.315, 9.109, 21.049], [2.925, 0.04, 17.388], [2.739, 3.858, 22.862], [1.615, 8.964, 17.301], [9.429, 0.36, 21.336], [4.408, 9.25, 16.912], [2.744, 3.059, 16.397], [4.466, 0.196, 19.132], [4.178, 0.359, 21.336], [5.547, 0.363, 22.809], [0.344, 5.613, 20.854], [8.315, 2.11, 21.047], [5.546, 7.362, 22.812], [0.181, 9.34, 18.616], [0.344, 9.112, 20.853], [1.55, 0.504, 18.822], [4.067, 4.72, 16.611], [6.844, 5.608, 22.438], [5.594, 9.112, 20.854], [4.198, 7.479, 19.311], [7.412, 1.232, 15.438], [7.989, 3.858, 22.861], [0.262, 2.148, 18.692], [5.473, 10.351, 14.763], [2.545, 1.313, 9.555], [0.112, 10.242, 11.455], [2.866, 7.403, 16.475], [9.738, 7.968, 15.088], [4.352, 9.346, 13.096], [6.395, 3.716, 15.508], [0.101, 2.145, 13.97], [5.934, 1.702, 11.463], [0.046, 5.726, 16.436], [2.006, 4.459, 11.558], [8.29, 3.932, 17.16], [1.379, 3.716, 15.039], [10.063, 6.586, 11.885], [8.304, 3.269, 13.829]]}, "structure_after_r2SCAN": {"cell_angstrom": [10.5, 10.5, 28.0], "elements": "O Si Si O O Si Si O O Si O O Si O O O O O Si O O O O O O O O O Si O O Si O O O Si Si O O O Si O O O Si O O Si O O Si Si Si O Si O O O O Si O O Si Si Si O Si Si O O O O O O Hf O Hf Hf O O O O Hf Hf O Hf O O O O O O Hf Hf O O Hf Hf O O Hf O O Hf Hf O O O O Hf Hf O O Hf O O Hf O O O O O Hf O O Hf O Hf O Hf O O O O Hf O O O Hf O O O O Hf Na Na Sn Na O O O Na Sn O O Na O Na O", "tags": "011101000001011010001111010101010000000011110111101000111001010111011001112211222121221112221211221122122221111211211122121212111222221211221121111111111111111", "positions_angstrom": [[0.079, 10.281, 7.49], [6.79, 2.85, 14.472], [7.702, 5.393, 10.044], [0.896, 3.416, 9.572], [1.404, 2.57, 7.286], [6.732, 3.644, 8.828], [5.028, 10.358, 6.854], [2.867, 2.865, 5.176], [10.083, 4.404, 7.51], [9.795, 4.608, 5.898], [2.537, 8.238, 8.259], [7.796, 2.33, 11.573], [1.362, 2.436, 5.665], [8.587, 6.736, 9.963], [6.441, 10.615, 10.797], [9.0, 10.304, 5.331], [4.099, 9.348, 10.516], [5.268, 10.115, 8.434], [1.043, 3.939, 8.086], [8.203, 4.44, 5.547], [8.599, 9.15, 8.832], [7.603, 5.056, 11.666], [9.966, 3.951, 11.878], [2.002, 9.76, 11.998], [4.459, 1.349, 6.551], [0.683, 9.098, 9.827], [0.972, 0.906, 5.274], [6.547, 8.248, 10.093], [0.024, 10.211, 5.853], [1.892, 6.525, 14.504], [4.045, 9.175, 6.322], [3.545, 10.235, 11.782], [6.815, 3.069, 7.33], [0.403, 8.743, 5.331], [2.076, 5.134, 7.691], [9.358, 0.05, 8.542], [3.682, 5.298, 7.913], [0.218, 3.483, 5.138], [10.279, 6.094, 5.449], [7.656, 1.917, 5.212], [2.57, 5.798, 10.71], [9.812, 5.924, 13.994], [5.699, 2.349, 13.386], [0.998, 1.845, 11.71], [0.621, 7.326, 6.072], [3.669, 5.406, 9.56], [3.907, 1.285, 11.521], [5.589, 9.566, 9.933], [9.034, 8.856, 11.45], [2.228, 7.192, 5.861], [9.113, 6.79, 15.239], [4.264, 2.882, 6.022], [7.805, 0.562, 6.076], [8.265, 0.832, 7.621], [8.373, 3.681, 12.171], [5.697, 2.788, 9.691], [8.254, 3.953, 9.444], [6.435, 10.212, 6.072], [4.238, 3.925, 7.28], [0.689, 5.583, 14.839], [4.31, 6.599, 7.16], [1.278, 6.535, 9.975], [3.308, 7.849, 6.87], [0.849, 3.34, 11.191], [1.12, 7.845, 8.962], [9.863, 0.835, 9.844], [7.058, 3.302, 5.76], [8.188, 8.345, 10.158], [3.119, 6.795, 11.832], [5.545, 3.432, 5.143], [0.199, 7.421, 7.656], [10.198, 10.634, 13.441], [9.765, 7.772, 18.917], [4.218, 4.166, 19.115], [3.96, 4.257, 21.216], [0.078, 4.26, 22.691], [5.25, 9.262, 18.42], [0.293, 9.845, 15.112], [5.375, 6.012, 20.734], [2.846, 6.007, 20.928], [2.52, 0.756, 22.739], [6.922, 10.051, 17.881], [6.623, 2.506, 22.317], [0.161, 6.036, 18.539], [8.097, 6.008, 20.929], [6.624, 9.506, 22.317], [1.74, 1.436, 15.852], [9.254, 0.851, 19.089], [1.997, 9.077, 14.662], [7.769, 7.756, 22.74], [5.329, 4.26, 22.689], [5.372, 2.51, 20.731], [5.594, 5.976, 15.668], [1.375, 9.505, 22.318], [1.491, 3.766, 17.829], [9.581, 4.366, 19.046], [1.374, 6.006, 22.319], [3.961, 7.758, 21.218], [6.895, 2.559, 18.059], [6.364, 5.276, 9.09], [1.374, 2.506, 22.317], [0.078, 0.76, 22.69], [3.956, 2.175, 16.973], [9.211, 4.257, 21.217], [9.21, 7.759, 21.217], [0.078, 7.762, 22.693], [0.124, 2.511, 20.733], [7.637, 6.398, 15.648], [9.473, 2.51, 16.956], [3.136, 7.931, 13.45], [3.931, 6.006, 18.407], [2.847, 9.506, 20.929], [9.567, 10.273, 16.775], [5.1, 2.435, 18.62], [7.77, 0.756, 22.739], [1.996, 6.431, 18.171], [8.023, 1.083, 17.155], [4.639, 7.161, 14.514], [2.519, 7.754, 22.741], [2.846, 2.509, 20.928], [5.474, 6.915, 17.431], [8.096, 9.508, 20.929], [2.712, 0.415, 17.268], [2.52, 4.256, 22.742], [1.405, 9.32, 17.217], [9.21, 0.758, 21.216], [4.209, 9.632, 16.806], [2.514, 3.416, 16.244], [4.243, 0.585, 19.019], [3.959, 0.758, 21.216], [5.328, 0.761, 22.689], [0.125, 6.012, 20.734], [8.096, 2.508, 20.927], [5.328, 7.76, 22.692], [-0.032, 9.727, 18.51], [0.124, 9.51, 20.733], [1.335, 0.892, 18.697], [3.81, 5.079, 16.503], [6.625, 6.006, 22.318], [5.375, 9.51, 20.734], [3.964, 7.868, 19.19], [7.171, 1.542, 15.387], [7.77, 4.256, 22.741], [0.053, 2.546, 18.568], [5.39, 10.533, 14.746], [1.782, 0.8, 8.957], [0.092, 10.34, 11.465], [2.673, 7.752, 16.359], [9.537, 8.29, 15.034], [4.281, 9.579, 13.088], [6.185, 4.046, 15.392], [-0.04, 2.357, 13.962], [5.848, 1.859, 11.423], [-0.227, 6.035, 16.324], [1.975, 4.494, 11.533], [8.078, 4.292, 16.998], [1.129, 4.054, 14.913], [10.074, 6.63, 11.779], [8.174, 3.49, 13.806]]}, "run_times": ["melt and quench of 2 cells with the learned potential PET-MAD, 64 runs (159 atoms): 3,221 to 5,228 s each on 4 vCPUs (AMD EPYC, Intel Xeon).", "r²SCAN relaxation, 124 runs (159 atoms): 97 to 925 s each on 16 vCPUs (AMD EPYC, Intel Xeon).", "HSE06 single point, 4 runs (159 atoms): 355 to 766 s each on 16 vCPUs (AMD EPYC, Intel Xeon)."]}